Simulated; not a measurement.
{"subject": "Diffusion of one Ga adatom on TiN(111), with a full layer of NH in the places of the next N", "series": ["Adatoms on TiN(111), with a full layer of NH in the places of the next N, in which the adatom changes"], "substrate": "The cell has Ti₄₈H₁₂N₄₈O₁₂ and one adatom, in 10.35 × 10.35 Å at 120°, and is 25.9 Å high. The slab was cut from the bulk crystal, with 7 atomic layers, of which 4 are Ti. The lowest 3 are held at the bulk's places. A held layer of O covers its back. Its lattice constants are r²SCAN+rVV10's. The full, ordered layer is an idealised ending. The clean slab was relaxed in each semilocal method, also from one random shake, which found nothing lower by over 0.02 eV.", "method": {"r²SCAN+rVV10": "Plane-wave PAW in the DFT code, with a cutoff of 570 eV (the middle of a smooth one), 3 × 3 k-points centred on Γ, Gaussian smearing of 0.15 eV extrapolated to zero, and a dipole correction. Sites and saddles were run without spin, unless a test of each found a lower magnetic state. Each site and saddle is converged to 0.03 eV/Å on DFT's own forces, and each saddle's DFT curvature along its path is negative or nearly zero, unless a doubt says otherwise. Forces had an SCF tolerance of 1e-6 eV an atom, which is looser than the default. Each energy had the default, and the program's search for lower electronic states.", "rev-vdW-DF2": "Converged in the same way in the same cell, with a cutoff of 510 eV. Its points began at r²SCAN+rVV10's, and it had no search of its own for other sites or paths.", "RPBE": "Converged in the same way in the same cell, with a cutoff of 510 eV. Its points began at r²SCAN+rVV10's, and it had no search of its own for other sites or paths.", "search": "The learned potential PET-MAD-S v1.6.0, corrected to this case's 14 r²SCAN+rVV10 points, proposed the structures. From 6 unlike places it found 1 site and traced 1 path between sites. Exchange with the surface's atoms isn't covered. Every energy here is DFT's, but which sites a saddle joins, and the stability of each point in other directions, rest on that corrected potential. Two uncorrected potentials also relaxed starts on and between the surface's caps. DFT tried 1 proposal of theirs, which gave no site under the lowest until then.", "left_out": "The energies have no zero-point or thermal part, and no spin–orbit coupling. The cell is neutral, and the surface has no defects but those named."}, "known_errors": ["Against 87 measured barriers on flat faces, mostly of metals, r²SCAN+rVV10's median error is 26% (0.08 eV), more often too high than too low, which misses our mark of 20%. Between cases that share an adatom or a substrate and differ by over 0.1 eV, it has the right order in 169 of 186 pairs, with a mean error of 47% of the mean difference. The measurements have errors too, and those of different laboratories sometimes differ severalfold. Only 9 of them aren't on metals (Ge(001), Si(001), TiO2(110), graphene), and there the median error is 31% (0.09 eV), or 26% in PBEsol.", "Against 26 measured adsorption energies of metal atoms, nearly all on metals, r²SCAN+rVV10's median error is 26% (0.53 eV; always guessing the measured median gives 15%), and it binds too strongly in 21. That misses our mark of 10%.", "A harder search from other starts, begun on another potential, was made for 19 random cases of this sort (4 slower ones, on the less symmetric faces above all, had not ended, and may do worse). It changed 1 of 18 barriers by over 0.03 eV (+0.12 eV), and 3 more had a value in only one of the searches. Rearranged structures are only met by chance, and it met one over 0.1 eV below the usual search's lowest in 4 of those cases. In one its lowest site was 0.1 eV (3%) lower.", "Thicker or wider slabs of this sort weren't tried with an adatom."], "meanings": "An adsorption energy is from the clean slab and the free atom, and is negative where the atom binds. A barrier for hopping is the highest saddle on the lowest route that was found from the adatom's lowest site to a copy of it, less that site's energy. A structure counts as rearranged, and not as a site, if an atom of the slab has left its place, or if the adatom lies over 2 Å below where it would touch the slab from above (by covalent radii). Hydrogen isn't counted in that height, and at a site the hydrogens may have turned, and one may have left its atom, by up to 4.2 Å.", "doubts": ["Some of these results are doubtful; see the notes after them."], "energies_eV": {"barrier for hopping, in the easiest direction": {"r²SCAN+rVV10": 0.388, "rev-vdW-DF2": 0.335, "RPBE": 0.318}, "adsorption energy": {"r²SCAN+rVV10": -2.448, "rev-vdW-DF2": -2.328, "RPBE": -1.684}, "adsorption energy in a structure with a surface bond to H opened": {"r²SCAN+rVV10": -1.489, "rev-vdW-DF2": -1.285, "RPBE": -0.782}}, "agreement_between_methods": ["The barrier for hopping spans 0.070 eV among these 3 methods, or 20% of their mean size.", "The adsorption energy spans 0.764 eV among these 3 methods, or 35% of their mean size.", "The adsorption energy in a structure with a surface bond to H opened spans 0.707 eV among these 3 methods, or 60% of their mean size.", "They agree on the sign of each energy that more than one of them gives."], "rates_per_second": {"about": "At 25, 100, 250 and 400 °C, for crossing one copy of that saddle from the site that its barrier counts from, by transition-state theory with no tunnelling or recrossing. The prefactors haven't been checked against measurements, and an error of 0.1 eV in a barrier changes a rate 49-fold at 25 °C and 5.6-fold at 400 °C.", "hopping, in the easiest direction": {"prefactor": "6.2e12, 7.8e12, 1.1e13, 1.4e13 (assumed to be kT/h, so these rates may be tenfold off or more)", "r²SCAN+rVV10": "1.7e6, 4.5e7, 2.0e9, 1.7e10", "rev-vdW-DF2": "1.4e7, 2.3e8, 6.5e9, 4.4e10", "RPBE": "2.6e7, 3.9e8, 9.4e9, 5.8e10", "fastest_over_slowest": "15, 8.8, 4.7, 3.3"}}, "routes_in_r²SCAN+rVV10": {"barrier for hopping, in the easiest direction": "Routes of this height span the whole plane. On the corrected potential one of them has 1 move, of 3.0 Å, and advances by (0.0, 3.0) Å."}, "sites_and_saddles_in_r²SCAN+rVV10": {"lowest site": {"nearest_neighbours_A": "3 N at 2.16, 3 H at 2.38, 3 Ti at 3.06", "height_over_the_clean_slab's_outermost_atom_A": 0.43, "most_displaced_atom_of_the_slab": "H, by 0.61 Å", "adatom's_Bader_charge_e": 0.63, "adatom's_Hirshfeld_moment_muB": 0.0, "change_in_the_work_function_eV": 0.68, "atoms_around_the_adatom_A": "Ga 0.00 0.00 0.00; N -1.68 0.00 -1.36; N 0.84 1.46 -1.36; N 0.84 -1.46 -1.36; H -2.32 0.00 -0.56; H 1.16 -2.01 -0.56; H 1.16 2.01 -0.56; Ti -0.87 1.51 -2.52; Ti -0.87 -1.51 -2.52; Ti 1.75 0.00 -2.52; H -1.72 2.97 -0.42; H -1.72 -2.97 -0.42; H 3.43 0.00 -0.42; N 0.00 0.00 -3.71; N -1.73 2.99 -1.43; N -1.73 -2.99 -1.43; N 3.46 0.00 -1.43"}, "saddle of the hop": {"energy_over_the_lowest_site_eV": 0.388, "nearest_neighbours_A": "1 N at 2.24, 1 N at 2.25, 1 N at 2.29, 2 H at 2.35, 1 H at 2.37, 1 Ti at 2.66", "height_over_the_clean_slab's_outermost_atom_A": 0.53, "most_displaced_atom_of_the_slab": "H, by 0.58 Å", "adatom's_Bader_charge_e": 0.57, "adatom's_Hirshfeld_moment_muB": 0.0, "change_in_the_work_function_eV": 0.61, "adatom's_rough_share_of_the_motion_along_the_path": 0.34, "atoms_around_the_adatom_A": "Ga 0.00 0.00 0.00; N 1.68 -0.03 -1.47; N -0.88 1.45 -1.47; N -0.88 -1.51 -1.48; H 2.26 -0.06 -0.64; H -1.21 1.92 -0.63; H -1.16 -1.97 -0.61; Ti -0.03 -0.04 -2.66; H 1.69 2.95 -0.53; H 1.69 -3.01 -0.53; H -3.47 -0.03 -0.53; N 1.70 2.96 -1.55; N 1.70 -3.03 -1.55; N -3.49 -0.03 -1.55; Ti 2.56 1.48 -2.63; Ti -0.01 2.96 -2.63; Ti 2.56 -1.55 -2.64; Ti -2.63 1.45 -2.64; Ti -0.01 -3.03 -2.63; Ti -2.63 -1.52 -2.63; N 0.83 1.45 -3.85"}, "structure with a surface bond to H opened": {"found": "Apart from the search, by a relaxation that began with the atom inside such a bond. Here one N–H bond has gone from 1.01 to 2.78 Å, with that H 1.69 Å from the adatom. Any other method relaxed this structure.", "nearest_neighbours_A": "1 H at 1.69, 1 N at 1.98, 2 H at 2.96, 2 H at 3.09, 2 H at 3.16, 2 Ti at 3.44, 1 Ti at 3.47", "height_over_the_clean_slab's_outermost_atom_A": 0.95, "most_displaced_atom_of_the_slab": "H, by 2.02 Å, with its neighbours 1 Ga at 1.69 Å", "adatom's_Hirshfeld_moment_muB": 0.0, "atoms_around_the_adatom_A": "Ga 0.00 0.00 0.00; H 1.66 -0.01 0.29; N 0.07 0.00 -1.98; H -2.42 1.40 -0.96; H -2.42 -1.41 -0.96; H 2.61 -1.33 -0.97; H 2.62 1.33 -0.97; H 0.04 3.01 -0.94; H 0.04 -3.01 -0.94; Ti 0.91 1.46 -2.98; Ti 0.91 -1.46 -2.98; Ti -1.64 0.00 -3.06; N -2.52 1.49 -1.97; N -2.52 -1.49 -1.97; N 0.07 2.99 -1.96; N 0.06 -2.99 -1.96; N 2.67 1.49 -1.98; N 2.67 -1.49 -1.98"}}, "clean_surface": {"work_function_eV": {"r²SCAN+rVV10": 2.51, "rev-vdW-DF2": 2.86, "RPBE": 2.53}, "top_layer's_d_band_centre_from_the_Fermi_level_eV": {"r²SCAN+rVV10": {"Ti": 1.07}}}, "free_atom": {"moment_muB": {"r²SCAN+rVV10": 1.0, "rev-vdW-DF2": 1.0, "RPBE": 1.0}}, "notes_on_the_results": {"doubts": ["The search's lowest site opens no bond of the surface's caps. A separate start, with the atom inside one of the surface's bonds to H, ended with one N–H bond open, 0.96 eV higher in r²SCAN+rVV10. That is only a local minimum, and other such structures, which can be far lower, weren't sought."]}, "run_times": ["r²SCAN+rVV10 relaxation of a clean slab (120 atoms): 717 s on 16 vCPUs (AMD EPYC).", "search for sites and paths on the learned potential PET-MAD-S v1.6.0 (121 atoms): 298 s on 8 vCPUs (AMD EPYC).", "r²SCAN+rVV10 single points that steer the search in the DFT code, 3 runs (121 atoms): 11 to 20 s each on one H100.", "search for sites and paths on the learned potential PET-MAD-S v1.6.0, corrected to the DFT points so far, 3 runs (121 atoms): 166 to 284 s each on 8 vCPUs (AMD EPYC, Intel Xeon).", "r²SCAN+rVV10 points that settle a minimum, and its search for lower states, in the DFT code, 3 runs (121 atoms): 50 to 87 s each on one H100.", "r²SCAN+rVV10 points that settle a saddle, and its search for lower states, in the DFT code (121 atoms): 100 s on one H100.", "search for sites between the caps, on the learned potential PET-MAD-S v1.6.0 (121 atoms): 74 s on 16 vCPUs (AMD EPYC).", "search for sites between the caps, on the learned potential PET-OMAD-S v1.0.0 (121 atoms): 50 s on 16 vCPUs (Intel Xeon).", "r²SCAN+rVV10 single point of a clean slab, with the search for lower states, in the DFT code (120 atoms): 526 s on 16 vCPUs (AMD EPYC).", "r²SCAN+rVV10 states of a free atom in the DFT code (1 atoms): 394 s on 8 vCPUs (Intel Xeon).", "rev-vdW-DF2 relaxation of a clean slab, 2 runs (120 atoms): 29 to 290 s each on 16 vCPUs (AMD EPYC).", "rev-vdW-DF2 points that settle a minimum, and its search for lower states, in the DFT code, 2 runs (121 atoms): 36 to 42 s each on one H100.", "RPBE relaxation of a clean slab, 2 runs (120 atoms): 26 to 281 s each on 16 vCPUs (AMD EPYC).", "RPBE points that settle a minimum, and its search for lower states, in the DFT code, 2 runs (121 atoms): 34 to 37 s each on one H100.", "rev-vdW-DF2 single point of a clean slab, with the search for lower states, in the DFT code (120 atoms): 359 s on 16 vCPUs (AMD EPYC).", "rev-vdW-DF2 states of a free atom in the DFT code (1 atoms): 200 s on 8 vCPUs (AMD EPYC).", "rev-vdW-DF2 points that settle a saddle, and its search for lower states, in the DFT code (121 atoms): 49 s on one H100.", "RPBE single point of a clean slab, with the search for lower states, in the DFT code (120 atoms): 257 s on 16 vCPUs (AMD EPYC).", "RPBE states of a free atom in the DFT code (1 atoms): 120 s on 8 vCPUs (Intel Xeon).", "RPBE points that settle a saddle, and its search for lower states, in the DFT code (121 atoms): 45 s on one H100."]}